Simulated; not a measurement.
{"formula": "Tb2O3", "space_group": "P-3m1", "property": "effective masses", "method": {"name": "r²SCAN without spin–orbit coupling or phonons, as the bare bands' conductivity masses, averaged over each edge's carriers at 300 K", "program": "Our DFT code and BoltzTraP2 26.3.1", "known_error": "We have no test with 4f electrons in the core, and in our tests against HSE06 with spin–orbit coupling, r²SCAN's mean masses were 8% off for the electrons of 12 semiconductors and 13% off for the holes of nine, which were mostly too light."}, "notes": ["A carrier's mass is the harmonic mean over directions.", "The distance to the next band is the least at one k-point, among the states within 0.1 eV of the edge.", "Real 4f levels, which are left out, can lie within the gap, and then take the place of a band edge.", "The remaining notes are on the crystal's structure and ground state.", "Tb is calculated as trivalent, with its 4f electrons held in the core, so their moment and levels are left out. Its PAW file is pslibrary's, regenerated with an added f projector that was set by agreement with VASP.", "Tb's filled 4f level can really lie above the anions' bands, and narrow the gap greatly.", "The gap in r²SCAN is usually too narrow, unless a real 4f level lies inside it."], "caution": "The crystal's structure or ground state is in some doubt; see the notes after the results.", "values": {"electron_mass_mₑ": 0.81, "electron_masses_by_direction_mₑ": {"in the ab plane": 0.74, "along c": 1.0}, "electron_density_of_states_mass_mₑ": 1.3, "effective_density_of_conduction_states_at_300_K_per_cm3": 3.5e+19, "conduction_bottom_at": "K", "distance_to_the_next_conduction_band_eV": 1.62, "hole_mass_mₑ": 1.2, "hole_masses_by_direction_mₑ": {"in the ab plane": 1.8, "along c": 0.76}, "hole_density_of_states_mass_mₑ": 1.3, "effective_density_of_valence_states_at_300_K_per_cm3": 3.6e+19, "valence_top_at": "Γ", "distance_to_the_next_valence_band_eV": 0.37}, "structure": {"cell": {"a": 3.684, "c": 5.837}, "sites": [["Tb", "2d", "1/3", "2/3", 0.2489], ["O", "1a", 0, 0, 0], ["O", "2d", "1/3", "2/3", 0.6459]], "relaxed_in": "r²SCAN", "starting_structure": "a calculated one from the Open Quantum Materials Database"}, "ground_state": {"method": "r²SCAN", "program": "our DFT code", "energy_above_hull_meV_per_atom": 37, "magnetic_order_without_4f_moments": "none"}, "notes_on_the_results": {"notes": ["The remaining notes are on the crystal's structure and ground state.", "The crystal lies 37 meV per atom above another structure of this formula, a measured one (COD 1537837) in space group Ia-3."]}, "run_times": {"this_property": ["Our DFT code, r²SCAN single point with band energies, 5 runs (5 atoms, 144 k-points): from 6 s (bands at 94 k-points) to 9 s (bands at 288 k-points) on 4 vCPUs (AMD EPYC), summing to 36 s.", "BoltzTraP2, band interpolation and Boltzmann transport (5 atoms, 4 bands, 484 irreducible k-points): 12 s on 4 vCPUs (AMD EPYC).", "Together these used 3.2 vCPU-minutes."]}}